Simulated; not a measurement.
{"series": "Crystals of M(C7H11N2)(Me)2 (C7H11N2 is CN(C)Cc1ccc[n-]1; Me is [CH3-])", "what_changes": "the metal M, or the crystal's form", "about": "These values are gathered from the members' own records, and the series may have further members that aren't given here. A pair of members is compared in the methods that have both. The methods disagree on it if two put it in opposite orders, each by more than any stated margin, and it's otherwise too close to tell if one is within that margin. Signs are counted likewise. A percentage is null where the mean size is within the margin. Agreement between methods doesn't show that they're right.", "quantities": [{"quantity": "the static energy of sublimation, in kJ/mol", "methods_and_checks": ["Plane-wave PAW DFT in VASP 6.6.1, at 520 eV, without spin–orbit coupling. rev-vdW-DF2 relaxed the crystal, with its cell and in its starting symmetry unless a mode at Γ proved clearly unstable, and the free molecule. r²SCAN-D4, r²SCAN+rVV10 and, in all but the dearest crystals, PBE0-D4 are single points on those structures. The compound is taken to stay this crystal and to evaporate whole: melting, other crystal forms, the loss of a ligand and decomposition weren't calculated, so a value doesn't show that it can be sublimed. In a check against measurements, rev-vdW-DF2 met our marks for enthalpies and temperatures, but missed our mark for changes between like compounds. They're mostly halides, carbonyls, cyclopentadienyls and β-diketonates, with no amide or alkoxide. Some vibrations, single points and gases' shapes were redone after its first scores. On 69 measured crystals the enthalpy's mean error was 13% in rev-vdW-DF2, 13% in r²SCAN-D4, 19% in r²SCAN+rVV10 and 11% in PBE0-D4, with biases of +8%, +3%, +17% and +3%. Part of that is the measurements', as two of one compound differ by 13% on average, in the 39 that have several. In rev-vdW-DF2 the change between 92 like pairs was off by 14 kJ/mol (81% of its mean size), with the right sign in 40 of the 53 changes of 10 kJ/mol or more. On 29, the kelvins at which a measured pressure is reached were off by 8%, 12%, 8% and 12%, in that order of methods, and the pressures by a mean 1.0, 1.6, 1.0 and 1.7 powers of ten. For the 16 metal-organics, hypothetical packings included, log10 of the calculated pressure over the measured one averaged +1.2, +1.9, +0.1 and +2.4, and 9 M(acac)3's entropies of sublimation were 12 to 20% too high, which r²SCAN+rVV10's high enthalpies offset. Hypothetical packings were off by 24% in 25 enthalpies and 15% in 6 temperatures, in rev-vdW-DF2. The worst temperature, ZrBr4's, was off by -44%."], "members": [{"member": "Al(C7H11N2)(Me)2 in P2_1/c, COD 4310739", "rev-vdW-DF2": 97.3, "r²SCAN-D4": 92.5, "r²SCAN+rVV10": 100.6, "PBE0-D4": 90.7}, {"member": "Ga(C7H11N2)(Me)2 in P2_1/c, hypothetical, packed as its analogue in COD 4310739", "rev-vdW-DF2": 94.9, "r²SCAN-D4": 93.8, "r²SCAN+rVV10": 100.1, "PBE0-D4": 94.1}, {"member": "In(C7H11N2)(Me)2 in P2_1/c, hypothetical, packed as its analogue in COD 4310739", "note": "In is larger than Al, and has few and small ligands here, so the real compound may well form bridges, and be far less volatile.", "rev-vdW-DF2": 99.5, "r²SCAN-D4": 97.6, "r²SCAN+rVV10": 106.8, "PBE0-D4": 96.5}], "agreement": {"margin": 2.0, "all methods": {"on_each_member's_sign": {"agree": 3, "disagree": 0}, "on_each_pair's_order": {"agree": 2, "disagree": 1}}, "r²SCAN-D4 against rev-vdW-DF2": {"on_each_member's_sign": {"agree": 3, "disagree": 0}, "on_each_pair's_order": {"agree": 2, "disagree": 0, "too_close_to_tell": 1}, "mean_difference": -2.6, "mean_absolute_difference_as_percent_of_the_mean_size": 2.7, "mean_absolute_difference_in_changes_between_members_as_percent_of_their_mean_size": 80.4}, "r²SCAN+rVV10 against rev-vdW-DF2": {"on_each_member's_sign": {"agree": 3, "disagree": 0}, "on_each_pair's_order": {"agree": 2, "disagree": 0, "too_close_to_tell": 1}, "mean_difference": 5.27, "mean_absolute_difference_as_percent_of_the_mean_size": 5.4, "mean_absolute_difference_in_changes_between_members_as_percent_of_their_mean_size": 87.0}, "PBE0-D4 against rev-vdW-DF2": {"on_each_member's_sign": {"agree": 3, "disagree": 0}, "on_each_pair's_order": {"agree": 2, "disagree": 1}, "mean_difference": -3.47, "mean_absolute_difference_as_percent_of_the_mean_size": 3.6, "mean_absolute_difference_in_changes_between_members_as_percent_of_their_mean_size": 126.1}}}]}